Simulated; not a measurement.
{"formula": "Ba8Ca3Nb5O24", "space_group": "I4/mmm", "property": "relaxed structure and formation energy", "method": {"name": "r²SCAN", "program": "dft", "known_error": "On oxides and halides in our tests, it missed measured formation enthalpies by 0.07 eV per atom and volumes by 1% on average. Its competing phases and elements may have used any of our builds. Put on one zero, their energies agreed within 0.13 meV per atom in nine of ten, but about one magnetic run in fifty ended in another state."}, "notes": ["A learned potential took the relaxation's first steps, and DFT finished it. No distortion of lower symmetry was looked for, except any that an order of spins or orbitals brings, so the crystal may be unstable against one.", "The hull is built from a list of measured and predicted phases of these elements, in the same method. Most of those were relaxed by a learned potential and then loosely by DFT, which in a few left the potential's cell as it was.", "In our tests the cohesive energies of 22 transition metals missed by 0.4 eV per atom on average, and a compound carries its elements' errors in proportion.", "The states at the Fermi level are averaged over about 0.1 eV.", "A label such as Ca1 counts that element's sites, in the structure's order.", "The formation energy is relative to bcc Ba, fcc Ca, bcc Nb and O₂ molecules.", "Our list of phases has no other structure of this formula, so none was compared.", "The relaxed crystal is itself among the listed phases, one from the Materials Project.", "Without a U, r²SCAN can turn an insulating oxide or halide with moments into a metal.", "r²SCAN can give a metal moments that are too large, or that the real one lacks, and can choose the wrong order."], "caution": "Some of these results are doubtful; see the notes after them.", "structure": {"cell": {"a": 8.381, "c": 17.026}, "sites": [["Ba", "16m", 0.2474, 0.2474, 0.3757], ["Ca", "2a", 0, 0, 0], ["Ca", "4d", 0, 0.5, 0.25], ["Nb", "2b", 0, 0, 0.5], ["Nb", "4c", 0, 0.5, 0], ["Nb", "4e", 0, 0, 0.2469], ["O", "4e", 0, 0, 0.1362], ["O", "4e", 0, 0, 0.3854], ["O", "8g", 0, 0.5, 0.1148], ["O", "8i", 0.2685, 0, 0], ["O", "8j", 0.2554, 0.5, 0], ["O", "16n", 0, 0.2315, 0.2608]], "relaxed_in": "r²SCAN", "before_relaxation": {"source": "a calculated one from the Materials Project", "space_group": "I4/mmm", "cell": {"a": 8.493, "c": 17.241}, "sites": [["Ba", "16m", 0.2464, 0.2464, 0.375], ["Ca", "2a", 0, 0, 0], ["Ca", "4d", 0, 0.5, 0.25], ["Nb", "2b", 0, 0, 0.5], ["Nb", "4c", 0, 0.5, 0], ["Nb", "4e", 0, 0, 0.2448], ["O", "4e", 0, 0, 0.1342], ["O", "4e", 0, 0, 0.3848], ["O", "8g", 0, 0.5, 0.1154], ["O", "8i", 0.268, 0, 0], ["O", "8j", 0.2552, 0.5, 0], ["O", "16n", 0, 0.2324, 0.2584]]}}, "values": {"formation_energy_eV_per_atom": -3.167, "energy_above_hull_meV_per_atom": 36, "cohesive_energy_eV_per_atom": 6.24, "band_gap_eV": 0.0, "states_at_fermi_level_per_eV_per_atom": 0.24, "unenhanced_sommerfeld_coefficient_mJ_per_K2_per_mol_of_atoms": 0.58, "density_g_per_cm3": 5.74, "volume_Å3_per_atom": 14.95, "magnetic_order": "ferromagnetic", "kind_of_order_is_decided_in_this_method": true, "net_moment_μB_per_formula_unit": 1.0, "dimensions_of_bonding": 3, "is_polar": false, "nearest_neighbours_Å": {"Nb–O": 1.89, "Ca–O": 2.25, "Ba–O": 2.85}, "neighbours": {"Ba": "12 O at 2.85 to 3.15 Å [BaO₁₂ cuboctahedron]", "Ca1 and Ca2": "6 O at 2.25 to 2.32 Å [CaO₆ octahedron, angles 85 to 95°]", "Nb1 and Nb2": "6 O at 1.94 to 2.14 Å [NbO₆ octahedron, uneven bonds]", "Nb3": "6 O (1 at 1.89, 4 at 1.95 and 1 at 2.36 Å) [NbO₆ octahedron, uneven bonds, angles 83 to 97°]", "O1, O3, O4 and O6": "1 Nb at 1.89 to 1.95 Å, 1 Ca at 2.25 to 2.32 Å and 4 Ba at 2.85 to 3.15 Å", "O2": "2 Nb at 1.95 and 2.36 Å (180° apart) and 4 Ba at 2.94 Å", "O5": "2 Nb at 2.05 and 2.14 Å (180° apart) and 4 Ba at 2.96 Å"}, "shortest_distances_of_other_pairs_Å": {"Ba–Nb": 3.62, "Ba–Ca": 3.66}, "lowest_mixture_of_other_formulas": [{"formula": "Ba3CaNb2O9", "space_group": "P-3m1", "share_of_atoms": 0.938, "formation_energy_eV_per_atom": -3.247, "structure_is_from": "the Materials Project"}, {"formula": "BaO2", "space_group": "I4/mmm", "share_of_atoms": 0.037, "formation_energy_eV_per_atom": -2.087, "structure_is_from": "the Materials Project"}, {"formula": "CaO", "space_group": "Fm-3m", "share_of_atoms": 0.025, "formation_energy_eV_per_atom": -3.219, "structure_is_from": "the Materials Project"}], "energy_above_that_mixture_meV_per_atom": 36}, "notes_on_the_results": {"notes": ["Through its 12 O, Ba shares faces with 6 Ba, 3 Ca and 5 Nb, and corners with 12 Ba. Through its 6 O, each Ca shares faces with 8 Ba, and corners with 6 Nb. Through its 6 O, Nb1 shares faces with 8 Ba, and corners with 6 Nb (Nb–O–Nb 180°). Through its 6 O, Nb2 shares faces with 8 Ba, and corners with 4 Ca and 2 Nb (Nb–O–Nb 180°). Through its 6 O, Nb3 shares faces with 8 Ba, and corners with 5 Ca and 1 Nb (Nb–O–Nb 180°).", "Its Fermi level lies about 0.3 eV below a gap of about 2.7 eV, with 1 hole between them for every 40 atoms. A functional without exact exchange, or a high symmetry, can spread out a carrier that the real crystal traps."]}, "run_times": {"relaxation_and_ground_state": ["The learned potential PET-MAD, first guess at the structure, which DFT may not use (40 atoms): 16 s on 4 vCPUs (AMD EPYC).", "r²SCAN single point, 2 runs (40 atoms): 20 s (32 k-points, light settings) and 36 s (16 k-points, spin-polarised) on 4 vCPUs (AMD EPYC).", "r²SCAN single point, 10 runs: from 10 s (40 atoms, 32 k-points, spin-polarised, light settings) to 30 s (80 atoms, 16 k-points, spin-polarised, light settings) on 16 vCPUs (AMD EPYC), summing to 3.5 min.", "r²SCAN relaxation (40 atoms, 75 k-points, spin-polarised, 6 steps): 46 s on 16 vCPUs (AMD EPYC).", "r²SCAN single point with band energies, 2 runs (40 atoms, 147 k-points, spin-polarised): 40 s (bands at 11 k-points) and 65 s (bands at 61 k-points) on 16 vCPUs (AMD EPYC).", "Together these used 1.7 vCPU-hours."]}}